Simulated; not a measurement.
{"material": "amorphous Ti₀.₉Hf₀.₁O₁.₄₅N₀.₃₆ on 4H-SiC", "family": "amorphous insulators on GaN and silicon carbide", "design": {"channel": "4H-SiC", "host": "Ti", "guest": "Hf", "share": 0.1, "nitrogen": 0.2}, "what": "one cell of amorphous Ti₀.₉Hf₀.₁O₁.₄₅N₀.₃₆", "formula": "Hf4Ti34N14O55", "method": "Quenched from the melt with the learned potential PET-MAD, which also gave the vibrations, and relaxed with its cell in r²SCAN (our DFT code). The gap with vibrations is from one snapshot, so its difference from the gap at rest is noisy. A gap is at Γ. It passes over one filled level for every 20 anions, and up to as many empty ones that are spread over fewer than ten atoms. The optical permittivity is from r²SCAN in VASP.", "check_against_measurements": {"summary": "Barriers for holes were compared with 18 photoemission values from three groups, mostly of simple oxides on GaN. A change of insulator within one group's values was 0.63 eV off, against 1.03 eV for predicting no change, but among the metal oxides alone it was hardly better than predicting no change. Barriers for electrons failed the same check (1.6 eV off, no better than no change), and oxynitrides, the interface's own dipole and the other properties are unchecked.", "properties": {"barrier for holes": {"bar": "missed, with an error in a change of 0.63 eV, where 0.5 was allowed and predicting no change gives 1.03", "least_change_taken_as_resolved": "0.65 eV"}}, "failed": {"barrier for electrons": "an error in a change of 1.63 eV, against a bar of 0.50 and 1.60 for predicting no change"}}, "known_limit": "Against 12 measured cases on GaN and SiC, ten of this method's conduction edges were within about 0.8 eV, as often high as low. MgO's was about 3 eV too low, and that of an oxide of Al and Ti 1.5 eV too high. So a change in the barrier for electrons between insulators was no better than predicting none.", "caveats": ["By our own rule, a cell is partly crystallised if its cations' strongest Bragg peak is over half a perfect crystal's. Glassy ones have 0.15 to 0.4 of it, and some lie between.", "The hybrid's gaps of these glasses can miss those of real films by about 2 eV either way. Silica's is 9.9 eV against a measured 8.9 (Afanas'ev and Stesmans, 2000), and MgO's barriers on GaN are 2.3 eV for holes and 0.1 for electrons, against a measured 1.2 and 2.8 (Supardan and colleagues, 2019)."], "quench_ps": 14.7, "partly_crystallised": false, "gap_ev": {"r2scan": 2.69, "hse06": 3.652, "dielectric_dependent_pbe0": 3.78, "dielectric_dependent_pbe0_with_vibrations": 3.501}, "cations": {"Hf": {"anions_around": 6.25, "median_bond_angstrom": 2.091}, "Ti": {"anions_around": 5.382, "median_bond_angstrom": 1.952}}, "largest_force_left_ev_angstrom": 0.035, "structure_from_learned_potential": {"lattice_angstrom": [[11.008, 0.0, 0.0], [0.0, 11.008, 0.0], [0.0, 0.0, 11.008]], "sites_fractional": [["Ti", 0.7115, 0.7046, 0.9197], ["Hf", 0.6475, 0.4887, 0.4085], ["Ti", 0.9521, 0.6481, 0.36], ["O", 0.8491, 0.1656, 0.1758], ["Ti", 0.0212, 0.7133, 0.0072], ["O", 0.26, 0.0508, 0.4991], ["Ti", 0.6295, 0.3729, 0.7614], ["Ti", 0.8615, 0.1649, 0.7769], ["O", 0.3804, 0.6853, 0.7132], ["N", 0.9497, 0.2364, 0.6474], ["O", 0.7546, 0.4299, 0.5728], ["Ti", 0.8048, 0.5768, 0.6502], ["O", 0.6891, 0.6082, 0.0721], ["O", 0.95, 0.5242, 0.6975], ["O", 0.272, 0.6292, 0.9064], ["O", 0.3512, 0.8886, 0.9321], ["O", 0.0545, 0.5436, 0.9848], ["N", 0.762, 0.9118, 0.5398], ["Hf", 0.4461, 0.5635, 0.8656], ["Ti", 0.3333, 0.2575, 0.8073], ["Hf", 0.255, 0.7979, 0.8127], ["Ti", 0.5374, 0.1084, 0.7297], ["O", 0.4936, 0.0241, 0.5948], ["O", 0.8503, 0.3046, 0.8711], ["Ti", 0.2974, 0.9536, 0.096], ["N", 0.1813, 0.2195, 0.304], ["O", 0.4127, 0.1137, 0.836], ["Ti", 0.722, 0.1845, 0.2879], ["Ti", 0.9061, 0.9766, 0.4479], ["O", 0.4669, 0.5216, 0.0461], ["O", 0.4057, 0.9531, 0.3623], ["Ti", 0.0073, 0.9713, 0.8984], ["N", 0.8777, 0.8297, 0.3439], ["N", 0.4635, 0.8684, 0.1303], ["O", 0.2558, 0.298, 0.9652], ["O", 0.0668, 0.5254, 0.3163], ["Ti", 0.7569, 0.7017, 0.1963], ["O", 0.6957, 0.1941, 0.7325], ["Ti", 0.5179, 0.1599, 0.1347], ["Ti", 0.2016, 0.622, 0.2415], ["O", 0.1509, 0.7193, 0.1144], ["O", 0.3574, 0.6805, 0.2663], ["O", 0.0819, 0.3895, 0.8299], ["N", 0.9832, 0.3232, 0.3996], ["Ti", 0.8575, 0.283, 0.4982], ["Ti", 0.0944, 0.3284, 0.6747], ["O", 0.5601, 0.4741, 0.2492], ["O", 0.2404, 0.4979, 0.1109], ["N", 0.7806, 0.5922, 0.319], ["O", 0.6517, 0.6425, 0.5322], ["Ti", 0.0356, 0.8608, 0.226], ["O", 0.145, 0.9876, 0.8037], ["O", 0.2023, 0.912, 0.2147], ["O", 0.632, 0.7798, 0.3036], ["O", 0.7045, 0.8371, 0.0132], ["O", 0.5442, 0.5234, 0.714], ["O", 0.2653, 0.8848, 0.646], ["N", 0.4762, 0.2821, 0.6878], ["O", 0.1009, 0.742, 0.3393], ["O", 0.5422, 0.7227, 0.898], ["Ti", 0.7474, 0.7737, 0.4455], ["O", 0.6127, 0.9601, 0.7931], ["O", 0.0283, 0.9914, 0.5614], ["Ti", 0.3808, 0.346, 0.5513], ["Ti", 0.4844, 0.6329, 0.5913], ["Ti", 0.7488, 0.9018, 0.7127], ["N", 0.5833, 0.3831, 0.9149], ["O", 0.7096, 0.3198, 0.385], ["O", 0.7526, 0.7386, 0.7445], ["O", 0.198, 0.3945, 0.5423], ["O", 0.0791, 0.7829, 0.8653], ["O", 0.82, 0.4137, 0.053], ["Ti", 0.4003, 0.4579, 0.1874], ["Ti", 0.3864, 0.9237, 0.5285], ["Ti", 0.0018, 0.1893, 0.2824], ["Ti", 0.3205, 0.1259, 0.3587], ["O", 0.2872, 0.4699, 0.3223], ["N", 0.8381, 0.1309, 0.412], ["O", 0.5923, 0.0895, 0.2676], ["O", 0.7454, 0.5175, 0.8047], ["N", 0.4065, 0.247, 0.4292], ["N", 0.212, 0.2077, 0.695], ["O", 0.1894, 0.0711, 0.0314], ["O", 0.5555, 0.0612, 0.0136], ["O", 0.0152, 0.0143, 0.3024], ["Ti", 0.2182, 0.2144, 0.108], ["Ti", 0.5344, 0.8914, 0.9819], ["Hf", 0.9149, 0.4794, 0.8782], ["Ti", 0.9034, 0.2547, 0.0441], ["N", 0.8803, 0.982, 0.7834], ["O", 0.4682, 0.4925, 0.4966], ["O", 0.3565, 0.094, 0.1801], ["O", 0.9281, 0.7028, 0.1708], ["N", 0.0489, 0.2695, 0.1219], ["O", 0.4507, 0.7694, 0.4921], ["Ti", 0.1529, 0.3821, 0.3781], ["Ti", 0.6456, 0.4333, 0.0682], ["O", 0.8761, 0.6603, 0.9331], ["O", 0.6429, 0.2761, 0.145], ["Ti", 0.1632, 0.0345, 0.6412], ["O", 0.9587, 0.1291, 0.9339], ["Ti", 0.4627, 0.8095, 0.2882], ["Ti", 0.2037, 0.4713, 0.9445], ["O", 0.8867, 0.6671, 0.516], ["O", 0.9907, 0.8914, 0.0546], ["O", 0.3215, 0.4342, 0.8065], ["O", 0.3981, 0.2997, 0.1478]]}, "structure_after_r2scan": {"lattice_angstrom": [[11.107, 0.084, 0.014], [0.084, 10.952, -0.249], [0.014, -0.249, 11.123]], "sites_fractional": [["Ti", 0.7137, 0.7078, 0.9257], ["Hf", 0.6506, 0.4919, 0.404], ["Ti", 0.9482, 0.6476, 0.3545], ["O", 0.8576, 0.17, 0.1811], ["Ti", 0.0168, 0.7083, 0.0068], ["O", 0.2567, 0.0436, 0.5008], ["Ti", 0.6289, 0.3782, 0.766], ["Ti", 0.8615, 0.1738, 0.7915], ["O", 0.3804, 0.6822, 0.7168], ["N", 0.9315, 0.2478, 0.6561], ["O", 0.7698, 0.4446, 0.5475], ["Ti", 0.806, 0.5902, 0.6416], ["O", 0.6873, 0.6156, 0.0719], ["O", 0.9562, 0.5621, 0.6844], ["O", 0.2728, 0.6303, 0.9066], ["O", 0.3486, 0.8863, 0.9309], ["O", 0.0541, 0.5333, 0.9753], ["N", 0.7638, 0.9164, 0.5461], ["Hf", 0.4482, 0.5671, 0.87], ["Ti", 0.3179, 0.2525, 0.8053], ["Hf", 0.2503, 0.7967, 0.8114], ["Ti", 0.5354, 0.1122, 0.7305], ["O", 0.4923, 0.0184, 0.5971], ["O", 0.8832, 0.3173, 0.8909], ["Ti", 0.2959, 0.9539, 0.0958], ["N", 0.1834, 0.2167, 0.306], ["O", 0.4068, 0.1163, 0.8309], ["Ti", 0.7225, 0.1816, 0.2829], ["Ti", 0.9023, 0.9797, 0.4488], ["O", 0.4589, 0.5301, 0.0496], ["O", 0.4032, 0.9453, 0.3616], ["Ti", 0.0044, 0.9714, 0.9038], ["N", 0.8665, 0.836, 0.3385], ["N", 0.4615, 0.8637, 0.1282], ["O", 0.2324, 0.2939, 0.9579], ["O", 0.0656, 0.5234, 0.3239], ["Ti", 0.7557, 0.7048, 0.2006], ["O", 0.6961, 0.2029, 0.7557], ["Ti", 0.513, 0.1586, 0.139], ["Ti", 0.1962, 0.6189, 0.2461], ["O", 0.1387, 0.7095, 0.1184], ["O", 0.3519, 0.6769, 0.2617], ["O", 0.1018, 0.4095, 0.7854], ["N", 0.9998, 0.3165, 0.4272], ["Ti", 0.8572, 0.2875, 0.5029], ["Ti", 0.0948, 0.3159, 0.6478], ["O", 0.5599, 0.4759, 0.2455], ["O", 0.237, 0.4973, 0.1098], ["N", 0.7805, 0.593, 0.3139], ["O", 0.6515, 0.65, 0.5324], ["Ti", 0.0323, 0.8565, 0.2229], ["O", 0.1394, 0.976, 0.8042], ["O", 0.1985, 0.9073, 0.2053], ["O", 0.6257, 0.7785, 0.3065], ["O", 0.7046, 0.8466, 0.0095], ["O", 0.5463, 0.5252, 0.7148], ["O", 0.2675, 0.879, 0.6461], ["N", 0.4747, 0.277, 0.6825], ["O", 0.0948, 0.7445, 0.3368], ["O", 0.5474, 0.7241, 0.8974], ["Ti", 0.7439, 0.781, 0.4455], ["O", 0.6165, 0.9651, 0.7886], ["O", 0.0244, 0.9882, 0.5613], ["Ti", 0.3951, 0.3416, 0.5442], ["Ti", 0.4863, 0.6329, 0.5943], ["Ti", 0.7525, 0.9031, 0.7176], ["N", 0.5932, 0.4024, 0.9183], ["O", 0.7067, 0.3194, 0.379], ["O", 0.7537, 0.7382, 0.7498], ["O", 0.2192, 0.3844, 0.5398], ["O", 0.0786, 0.7757, 0.8716], ["O", 0.8091, 0.4058, 0.0881], ["Ti", 0.3986, 0.4635, 0.1831], ["Ti", 0.3844, 0.92, 0.5289], ["Ti", 0.0032, 0.1845, 0.2928], ["Ti", 0.3174, 0.1162, 0.361], ["O", 0.2859, 0.4704, 0.3189], ["N", 0.8387, 0.1341, 0.4109], ["O", 0.5959, 0.0845, 0.2616], ["O", 0.7618, 0.4949, 0.7764], ["N", 0.4141, 0.2336, 0.4217], ["N", 0.197, 0.1931, 0.6952], ["O", 0.1901, 0.0717, 0.0347], ["O", 0.5397, 0.0606, 0.0101], ["O", 0.0171, 0.0127, 0.3071], ["Ti", 0.2189, 0.2182, 0.1108], ["Ti", 0.5294, 0.8902, 0.9829], ["Hf", 0.9348, 0.4833, 0.8433], ["Ti", 0.9136, 0.2672, 0.0588], ["N", 0.8807, 0.9896, 0.7879], ["O", 0.4773, 0.4886, 0.4946], ["O", 0.3542, 0.0933, 0.1857], ["O", 0.9242, 0.7015, 0.1701], ["N", 0.0547, 0.2776, 0.1422], ["O", 0.4441, 0.7618, 0.4948], ["Ti", 0.1605, 0.3778, 0.3798], ["Ti", 0.6488, 0.4357, 0.0804], ["O", 0.8746, 0.6488, 0.9294], ["O", 0.6365, 0.2691, 0.1431], ["Ti", 0.1597, 0.0217, 0.6422], ["O", 0.9577, 0.1281, 0.9481], ["Ti", 0.4598, 0.8045, 0.2817], ["Ti", 0.209, 0.473, 0.9444], ["O", 0.8834, 0.6785, 0.5064], ["O", 0.9851, 0.8878, 0.056], ["O", 0.3363, 0.4252, 0.8229], ["O", 0.3928, 0.3009, 0.1364]]}, "run_times": ["r²SCAN and HSE06 on the channel's crystal in our DFT code (8 atoms): 8 s on 16 vCPUs (Intel Xeon).", "melt, quench and vibrations of the glass with PET-MAD, 6 runs (107 atoms): 1,695 to 2,465 s each on 4 vCPUs (AMD EPYC).", "r²SCAN relaxation of the glass in our DFT code, 6 runs (107 atoms): 314 to 590 s each on 16 vCPUs (Intel Xeon).", "levels of the glass in our DFT code, once with HSE06 and twice with dielectric-dependent PBE0, 6 runs (107 atoms): 467 to 957 s each on 16 vCPUs (Intel Xeon).", "melt and quench of the insulator on the channel with PET-MAD, 10 runs (286 atoms): 889 to 2,749 s each on 16 vCPUs (AMD EPYC, Intel Xeon).", "r²SCAN relaxation of the stack in our DFT code, 10 runs (382 atoms): 226 to 854 s each on 16 vCPUs (Intel Xeon)."]}